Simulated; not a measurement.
{"formula": "La3Al2CrO9", "space_group": "P-3m1", "property": "effective masses", "method": {"name": "r²SCAN+U without spin–orbit coupling or phonons, as the bare bands' conductivity masses, averaged over each edge's carriers at 300 K", "program": "The DFT code and BoltzTraP2 26.3.1"}, "notes": ["A carrier's mass is the harmonic mean over directions.", "The distance to the next band is the least at one k-point, among the states within 0.1 eV of the edge.", "The masses are averaged over magnetic domains.", "The moments are held in their order, which a real crystal may have lost at 300 K. Another order, even of nearly the same energy, can halve or double a heavy mass.", "Values are capped at 50 mₑ. A heavier mass is only rough, and the interpolation's noise can make it far too light.", "These masses can depend strongly on the U, and with the same U two codes differed by a quarter in one of our tests. Real carriers in such a crystal may hop as small polarons, which are left out.", "The remaining notes are on the crystal's structure and ground state.", "In our tests on oxides, the gap in r²SCAN with a U missed measured ones by 0.5 eV on average, and was about as often too wide as too narrow.", "r²SCAN+U can choose the wrong magnetic order, or give one to a crystal that really has none."], "caution": "Some of these results are doubtful; see the notes after them.", "structure": {"cell": {"a": 5.396, "c": 6.615}, "sites": [["La", "1a", 0, 0, 0], ["La", "2d", "1/3", "2/3", 0.3344], ["Al", "2d", "1/3", "2/3", 0.8379], ["Cr", "1b", 0, 0, 0.5], ["O", "3e", 0.5, 0, 0], ["O", "6i", 0.1699, 0.8301, 0.6714]], "relaxed_in": "r²SCAN+U (U = 1 eV on Cr)", "starting_structure": "a calculated one from the Alexandria database"}, "values": {"electron_mass_mₑ": 0.61, "electron_density_of_states_mass_mₑ": 0.94, "effective_density_of_conduction_states_at_300_K_per_cm3": 2.3e+19, "distance_to_the_next_conduction_band_of_its_spin_eV": 0.0, "hole_mass_mₑ": 5.9, "hole_masses_by_direction_mₑ": {"in the ab plane": 4.0, "along c": "over 50"}, "hole_density_of_states_mass_mₑ": 11, "effective_density_of_valence_states_at_300_K_per_cm3": 9.4e+20, "distance_to_the_next_valence_band_of_its_spin_eV": 0.02}, "ground_state": {"method": "r²SCAN+U", "program": "dft", "energy_above_hull_meV_per_atom": 16, "magnetic_order": "antiferromagnetic"}, "notes_on_the_results": {"notes": ["Two bands of one spin meet at the conduction bottom.", "Holes: 4.04 mₑ in the ab plane and 57 along c, with a harmonic mean of 5.86. Their density-of-states mass, with all bands and valleys, is 11.2 mₑ. At the edge's own wavevector, the next band of its spin lies 0.18 eV lower. Among the states within 0.1 eV of the edge, that vertical distance falls to about 0.02 eV.", "The magnetic cell is twice as large as the crystal's primitive cell. That folds the bands, so the next band can be the same one, brought from another wavevector."], "on_the_method": {"known_error": "We have no test on magnets or on bands as narrow as its holes', whose masses depend strongly on the functional and the U, and whose real carriers often hop as small polarons."}}, "run_times": {"this_property": ["r²SCAN+U single point with band energies, 6 runs (30 atoms, 144 k-points, spin-polarised): from 24 s (bands at 1 k-point) to 2.7 min (bands at 297 k-points) on 16 vCPUs (AMD EPYC), summing to 10 min.", "BoltzTraP2, band interpolation and Boltzmann transport (30 atoms, 10 bands, 570 irreducible k-points): 7 s on 4 vCPUs (Intel Xeon).", "Together these used 2.7 vCPU-hours."]}}